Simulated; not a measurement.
{"formula": "MnGeO3", "space_group": "Pbca", "property": "sound speeds, the Debye temperature, and rough estimates of the thermal conductivity", "method": {"name": "Christoffel's equation for sound, starting from the crystal as relaxed in LDA", "program": "dft", "run_in": "LDA", "by_quantity": ["Debye temperature, longitudinal speed of sound, transverse speed of sound: LDA, from the elastic constants"], "in_general": "The elastic constants, from strained cells in the ground state's own method, give the speeds and the Debye temperature. Cahill's model gives the conductivity of a glass, and Slack's formula a rough one for the crystal, with no scattering calculated and the anharmonicity guessed from Poisson's ratio. In our test on 51 measured crystals, with r²SCAN's elastic constants, Slack's was typically off by a factor of 2.6, either way. The ground state's own program gives the stresses. Our own scripts fit the elastic constants to them, and apply the published formulas."}, "caution": "Some of these results are doubtful; see the notes after them.", "structure": {"cell": {"a": 5.372, "b": 19.02, "c": 9.08}, "sites": [["Mn", "8c", 0.1383, 0.1227, 0.1511], ["Mn", "8c", 0.1556, 0.1218, 0.5065], ["Ge", "8c", 0.0423, 0.7292, 0.6574], ["Ge", "8c", 0.1979, 0.0298, 0.8352], ["O", "8c", 0.0261, 0.6794, 0.1639], ["O", "8c", 0.044, 0.6896, 0.4858], ["O", "8c", 0.1219, 0.5574, 0.6776], ["O", "8c", 0.1718, 0.5709, 0.9855], ["O", "8c", 0.1684, 0.192, 0.7158], ["O", "8c", 0.1925, 0.5623, 0.3344]], "relaxed_in": "LDA", "starting_structure": "a calculated one from the Materials Project"}, "values": {"longitudinal_sound_speed_of_a_polycrystal_in_km/s": 5.75, "shear_sound_speed_of_a_polycrystal_in_km/s": 2.81, "Debye_mean_of_the_sound_speeds_in_km/s": 3.15, "highest_sound_speed_in_any_direction_in_km/s": 6.01, "lowest_sound_speed_in_any_direction_in_km/s": 2.57, "acoustic_impedance_of_a_polycrystal_in_MRayl": 28.9, "Debye_temperature_from_the_elastic_constants_in_K": 414, "least_lattice_thermal_conductivity_at_300_K_by_Cahill's_model_in_W/(m_K)": 1.06, "lattice_thermal_conductivity_at_300_K_by_Slack's_formula_in_W/(m_K)": 0.7}, "notes_on_the_results": {"notes": ["Sound, from the elastic constants by the DFT code's LDA: in a polycrystal 5.75 km/s lengthwise and 2.81 in shear, from a bulk modulus of 113 GPa, a shear modulus of 39.6 GPa and a density of 5.03 g/cm³. Its acoustic impedance is 28.9 MRayl.", "The three waves' speeds in km/s are 5.92, 2.87 and 2.82 along a; 6.01, 2.91 and 2.82 along b; 5.24, 2.91 and 2.87 along c. Over all directions they range from 2.57 to 6.01.", "Debye temperature: 414 K, from a mean speed of 3.15 km/s, which is over the single crystal's directions and weights the slowest waves most.", "Cahill's model gives 1.06 W/(m K) at 300 K for the conductivity that its lattice would have as a glass, which is roughly the least that it could have.", "Slack's formula gives 0.71 W/(m K) at 300 K, for 80 atoms in the primitive cell and a Grüneisen parameter of 2.08, which is only guessed from Poisson's ratio, 0.34. No scattering of phonons was calculated. That is under the value for a glass, so one of the two estimates has failed here."]}, "run_times": {"this_calculation": ["LDA relaxation in a fixed cell for the elastic constants, 5 runs (80 atoms, 135 k-points, spin-polarised): from 25 min (6 steps) to 47 min (7 steps) on 32 vCPUs, summing to 2.7 h.", "LDA relaxation in a fixed cell for the elastic constants, 2 runs (80 atoms, 135 k-points, spin-polarised): 15 min (3 steps) and 2.4 h (7 steps) on 16 vCPUs.", "LDA single point for the elastic constants (80 atoms, 135 k-points, spin-polarised): 26 min on 16 vCPUs (Intel Xeon).", "Together these used 137 vCPU-hours."]}}